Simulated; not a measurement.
{"formula": "Bi2ZnRhO6", "space_group": "R3", "property": "band gap", "method": {"name": "HSE06, without phonons or spin–orbit coupling", "program": "The DFT code, with its own PAW data", "known_error": "In our one test on a magnet of a 4d or 5d metal HSE06's gap was about 2 eV wider than the measured one, and in 44 magnetic insulators of 3d metals it missed by 0.7 eV on average."}, "notes": ["Spin–orbit coupling, which is left out, may narrow or close this gap.", "In our tests on 266 insulators with bismuth, it took 0.45 eV off the gap in the median, and up to 1.7.", "HSE06 with spin–orbit coupling isn't set up here for magnets.", "An atomic sphere holds only a third to three quarters of a 4d or 5d ion's spin.", "The remaining notes are on the crystal's structure and ground state.", "Without a U, r²SCAN can turn an insulating oxide or halide with moments into a metal.", "The magnetic orders were compared without spin–orbit coupling, which is strong on Rh, and can change which is lowest.", "r²SCAN can give a metal moments that are too large, or that the real one lacks, and can choose the wrong order."], "caution": "Some of these results are doubtful; see the notes after them.", "values": {"band_gap_eV": 0.37, "gap_type": null, "least_direct_gap_eV": null, "band_gap_with_spin_orbit_eV": null, "sizes_of_the_largest_moments_within_atomic_spheres_μB": {"Rh": 0.53}}, "structure": {"cell": {"a": 5.618, "c": 13.812}, "sites": [["Bi", "3a", 0, 0, 0], ["Bi", "3a", 0, 0, 0.4934], ["Zn", "3a", 0, 0, 0.226], ["Rh", "3a", 0, 0, 0.7124], ["O", "9b", 0.0892, 0.3468, 0.7846], ["O", "9b", 0.0943, 0.7313, 0.2872]], "relaxed_in": "r²SCAN", "starting_structure": "a calculated one from the Alexandria database"}, "ground_state": {"method": "r²SCAN", "program": "dft", "energy_above_hull_meV_per_atom": 69, "band_gap_eV": 0.0, "band_gap_with_spin_orbit_eV": 0.0, "magnetic_order": "ferromagnetic"}, "notes_on_the_results": {"notes": ["By itself the majority spin has a gap of 2.39 eV, and the minority spin one of 0.37.", "The band edges were sought over the whole zone, but the least direct gap wasn't.", "HSE06's state is the lowest that the DFT code found in a search among other orbitals, spin states and valences, in the ground state's cell and magnetic order.", "It lies 4.5 meV per atom below the state that HSE06 reaches without a search, which has no gap.", "Its electrons have less symmetry than the structure, which wasn't relaxed in that state.", "A distortion would probably widen the gap.", "The search can miss a lower state, and doesn't try orders of the charges or orbitals that need a larger cell.", "The gap is from a k-mesh of 125 points, and is 1% narrower on one of 343.", "HSE06 can hold up moments and open a false gap in a compound of a 4d or 5d metal that is really a metal, as many ruthenates and molybdates are.", "The remaining notes are on the crystal's structure and ground state.", "The Rh ions lie on a symmetry axis and, by a rough count from the net moment, may have their d level partly filled. Uniform strains that split it led to no clearly lower state, but no run started from a Jahn–Teller distortion that alternates from ion to ion. So r²SCAN could have missed a gap that needs such a distortion, or an order of the orbitals or charges."]}, "run_times": {"this_property": ["HSE06 single point (10 atoms, 5×5×5 k-mesh, spin-polarised): 96 s on 16 vCPUs (Intel Xeon).", "HSE06 search for a lower state of the electrons (10 atoms, 5×5×5 k-mesh, spin-polarised): 29 min on 16 vCPUs (Intel Xeon).", "HSE06 single point with a search for the band edges (10 atoms, 5×5×5 k-mesh, spin-polarised): 2.1 min on 16 vCPUs (Intel Xeon).", "HSE06 single point with a search for the band edges, on a denser k-mesh (10 atoms, 7×7×7 k-mesh, spin-polarised): 11 min on 16 vCPUs (Intel Xeon).", "Together these used 12 vCPU-hours."]}}